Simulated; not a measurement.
{"formula": "U3Co3Sb4", "space_group": "I-43d", "property": "relaxed structure and formation energy", "method": {"name": "r²SCAN", "program": "dft", "known_error": "On compounds of Pa to Cm in our tests, with or without rVV10, it missed over 50 measured formation enthalpies by 0.07 to 0.08 eV per atom and 147 volumes by 2.2% on average. Its competing phases and elements may have used any of our builds. Put on one zero, their energies agreed within 0.13 meV per atom in nine of ten, but about one magnetic run in fifty ended in another state."}, "notes": ["A learned potential took the relaxation's first steps, and DFT finished it. No distortion of lower symmetry was looked for, except any that an order of spins or orbitals brings, so the crystal may be unstable against one.", "The values with spin–orbit coupling rest on a further run, with no atom moved and the spins started along c. All the others leave it out. With Pa to Cm we haven't tested the coupling's effect on the formation energy against measurement, and it can differ much between functionals and between programs.", "The hull is built from a list of measured and predicted phases of these elements, in the same method. Most of those were relaxed by a learned potential and then loosely by DFT, which in a few left the potential's cell as it was.", "In our tests the cohesive energies of 22 transition metals missed by 0.4 eV per atom on average, and a compound carries its elements' errors in proportion.", "In our tests the cohesive energies of Th to Cm missed by up to 1 eV per atom.", "Our list of phases has no other structure of this formula, so none was compared.", "r²SCAN puts the magnetic metals Cr, Fe and Co too low in energy beside many of their compounds, so one that has been made can seem unstable, most of all where that element is among its competing phases. In our tests, the formation energies of CoSb, Co₂P, Zr₂Co, HfCo₂, FeGe, FeSi and Cr₃Si lay about 0.1 to 0.2 eV per atom above measured ones, but those of Pt's alloys with Cr or Fe (CrPt₃, FePt, FePt₃ and Fe₃Pt) lay about as far below.", "A partly filled 5f shell has several states in r²SCAN, and a calculation can end in one that is up to 0.1 eV per atom above the lowest, with another gap and another ranking of the magnetic orders. In our tests, r²SCAN's volumes for metals with moments on uranium ran from 4% too small to 7% too large.", "The moments on uranium are the spins alone, without the orbital moment, which opposes the spin and is usually as large or larger. The real moments on uranium, and their order, may be quite different, and in many such metals they vanish.", "Uranium has no stable isotope, so this crystal is radioactive.", "r²SCAN can give a metal moments that are too large, or that the real one lacks, and can choose the wrong order."], "caution": "Some of these results are doubtful; see the notes after them.", "structure": {"cell": {"a": 9.381}, "sites": [["U", "12a", 0.375, 0, 0.25], ["Co", "12b", 0.875, 0, 0.25], ["Sb", "16c", 0.0807, 0.0807, 0.0807]], "relaxed_in": "r²SCAN", "before_relaxation": {"source": "a calculated one from the Materials Project", "space_group": "I-43d", "cell": {"a": 9.318}, "sites": [["U", "12a", 0.375, 0, 0.25], ["Co", "12b", 0.875, 0, 0.25], ["Sb", "16c", 0.0832, 0.0832, 0.0832]]}}, "values": {"formation_energy_eV_per_atom": -0.478, "energy_above_hull_meV_per_atom": 0, "cohesive_energy_eV_per_atom": 4.55, "band_gap_eV": 0.0, "states_at_fermi_level_per_eV_per_atom": 0.37, "unenhanced_sommerfeld_coefficient_mJ_per_K2_per_mol_of_atoms": 0.87, "density_g_per_cm3": 11.09, "volume_Å3_per_atom": 20.64, "magnetic_order": "ferrimagnetic", "kind_of_order_is_decided_in_this_method": true, "net_moment_μB_per_formula_unit": 3.0, "formation_energy_with_spin_orbit_eV_per_atom": -0.499, "band_gap_with_spin_orbit_eV": 0.0, "states_at_fermi_level_with_spin_orbit_per_eV_per_atom": 0.53, "dimensions_of_bonding": 3, "is_polar": false, "nearest_neighbours_Å": {"Co–Sb": 2.61, "U–Co": 2.87}, "neighbours": {"U": "4 Co at 2.87 Å and 8 Sb (4 at 3.22 and 4 at 3.27 Å)", "Co": "4 Sb at 2.61 Å and 4 U at 2.87 Å", "Sb": "3 Co at 2.61 Å and 6 U (3 at 3.22 and 3 at 3.27 Å)"}, "shortest_distances_of_other_pairs_Å": {"Sb–Sb": 3.52}, "lowest_mixture_of_other_formulas": [{"formula": "USb", "space_group": "R-3m", "share_of_atoms": 0.4, "formation_energy_eV_per_atom": -0.727, "structure_is_from": "the Materials Project"}, {"formula": "UCoSb2", "space_group": "P4/nmm", "share_of_atoms": 0.4, "formation_energy_eV_per_atom": -0.452, "structure_is_by_analogy": true}, {"formula": "Co", "share_of_atoms": 0.2}], "energy_above_that_mixture_meV_per_atom": -6}, "measured": ["Measured: band gap 0 eV (metallic, no gap)."], "notes_on_the_results": {"notes": ["The states at the Fermi level are averaged over about 0.1 eV. Its bands overlap so little that this average may be what gives it most of them, so they and the Sommerfeld coefficient are only rough.", "The formation energy is relative to α-U, ferromagnetic fcc Co (lower in r²SCAN than its usual form) and rhombohedral Sb.", "The relaxed crystal is itself among the listed phases, one from the Materials Project, and the Materials Project or the COD lists a sample in its space group.", "Any gap is under 0.05 eV, as the valence and conduction bands touch or nearly do. They are at most 0.01 eV apart. DFT can miss strong correlation in the 5f bands of uranium, so the real states at the Fermi level may be quite different.", "Spin–orbit coupling's change in the states at the Fermi level is so large that it may come from a sharp peak in the density of states, and is then unreliable."]}, "run_times": {"relaxation_and_ground_state": ["r²SCAN single point (20 atoms, 3×3×3 k-mesh, spin-polarised): 86 s on 4 vCPUs (AMD EPYC).", "r²SCAN single point (20 atoms, 5×5×5 k-mesh, spin-polarised, light settings): 2.8 min on 16 vCPUs (AMD EPYC).", "r²SCAN relaxation, 3 runs (20 atoms, spin-polarised): from 1.7 min (5×5×5 k-mesh, 2 steps) to 3.6 min (4×4×4 k-mesh, 6 steps) on 16 vCPUs (AMD EPYC), summing to 8.1 min.", "r²SCAN single point, 3 runs (20 atoms, 5×5×5 k-mesh, light settings): from 23 s to 40 s (spin-polarised) on 4 vCPUs (AMD EPYC), summing to 1.7 min.", "r²SCAN single point, 21 runs (20 atoms, spin-polarised): from 26 s to 4.1 min (both of those: 5×5×5 k-mesh, light settings) on 16 vCPUs (AMD EPYC), summing to 28 min.", "r²SCAN single point with band energies, 4 runs (20 atoms, 6×6×6 k-mesh, spin-polarised): from 36 s (bands at 10 k-points) to 51 s (bands at 30 k-points) on 16 vCPUs (AMD EPYC), summing to 3.0 min.", "r²SCAN single point with density of states (20 atoms, 4×4×4 k-mesh, 8×8×8 k-mesh for the density of states, spin-polarised): 84 s on 16 vCPUs (AMD EPYC).", "r²SCAN+SOC single point with density of states (20 atoms, 4×4×4 k-mesh, 8×8×8 k-mesh for the density of states): 24 min on 16 vCPUs (AMD EPYC).", "Together these used 18 vCPU-hours."]}}